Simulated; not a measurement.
{"formula": "InGeTe3", "space_group": "R-3", "property": "point defect", "of": {"defect": "I on Te's site"}, "method": {"name": "DD-RSH-CAM supercell at one k-point, with the atoms held where r²SCAN+rVV10 left them after a search in PBEsol, and corrected for its size", "program": "VASP 6.6.1, with our DFT code for the band gap and the permittivities, and pydefect 0.10.1 for the correction", "known_error": "Seventeen donors' levels were 0.19 eV from measured ones on average, but the six deeper than 0.1 eV were 0.4 off and the worst 1.7."}, "notes": ["Charges from +1 to −1 were calculated, in a supercell of 50 atoms whose images lie 10.9 Å apart. There, at one mean-value k-point, away from Γ, VASP relaxed twelve defect structures with PBEsol, and then, with r²SCAN+rVV10, the best at each charge that the defect held. A relaxation stops, often at its first step in the second functional, once it is predicted to gain under 4 meV more in the first or 8 meV in the second, and that gain is counted. One that runs out of steps may have up to 50 meV left. The size correction (after Kumagai and Oba) uses a static permittivity of 10 to 22 by axis.", "VASP then ran DD-RSH-CAM on four of the defect's structures and on the perfect cell, with the atoms held. Those are the states that were stable in r²SCAN or might become so, and the hybrid hasn't tested any other charge. The valence-band top is the perfect cell's highest level, moved by r²SCAN's step from its k-point to the true top, and the gap of 1.2 eV is DD-RSH-CAM's by our DFT code. These values leave out spin–orbit coupling, which narrows the ground state's gap by 0.16 eV. DD-RSH-CAM's share of exact exchange falls from 100% at short range to 8% at long range, which is the inverse of the crystal's electronic permittivity, and is half way between at 0.4 Å.", "Only the nearest neighbours are listed, so longer bonds may be left out.", "A shallow level's depth isn't the hybrid's own, since the model takes its mass and permittivity from the study in r²SCAN.", "The remaining notes are on the crystal's structure and ground state.", "Without spin–orbit coupling, a narrow gap in r²SCAN+rVV10 of a compound of Sb, Te, Hg or Tl can be too wide as well as too narrow.", "With spin–orbit coupling a gap in r²SCAN+rVV10 is usually too narrow, so it needn't be nearer the real one than the gap without."], "structure": {"cell": {"a": 7.144, "c": 21.591}, "sites": [["In", "6c", 0, 0, 0.1664], ["Ge", "6c", 0, 0, 0.4442], ["Te", "18f", 0.0012, 0.348, 0.4119]], "relaxed_in": "r²SCAN+rVV10", "starting_structure": "a calculated one from the Open Quantum Materials Database"}, "values": {"host_band_gap_eV": 1.23, "stable_charges": [1, 0], "transition_levels": [{"charges": "+1/0", "above_valence_band_eV": 1.23, "below_conduction_band_eV": 0.0, "kind": "shallow donor"}]}, "ground_state": {"method": "r²SCAN+rVV10", "program": "our DFT code", "energy_above_hull_meV_per_atom": 0, "magnetic_order": "none"}, "notes_on_the_results": {"notes": ["As the Fermi level rises through the gap, the defect's charge goes from +1 to 0. (+1/0) is shallow: no deeper state of its electron was found, and a hydrogen-like model with a calculated band mass of 0.12 free-electron masses binds it by under 0.01 eV. No negative state was found to be stable in the gap (though the crossing (+1/−1) lies only 0.04 eV inside the conduction band).", "Counting from the valence-band top, the study from r²SCAN+rVV10's energies, in HSE06's gap of 1.1 eV, has (+1/0) shallow, under 0.01 eV from the conduction-band bottom by a hydrogen-like model.", "At a charge of +1, it has 1 Ge at 2.64 Å, where Te had 1 Ge at 2.58 Å and 2 In at 3.01 Å (of which 2 In are now 3.36 to 3.43 Å away).", "These further numbers aren't settled. Another state at a charge of 0 isn't counted, since a carrier has a wide orbital, which in so small a cell gains too much by exchange with itself. If it is counted, then by DD-RSH-CAM's own states, at +1, 0 and −1, (+1/0) lies 0.14 eV inside the conduction band. The energy of so spread an electron depends on the cell. At its one k-point, the perfect crystal's lowest empty level lies 0.44 eV above the conduction-band bottom, and the electron gains up to 0.14 eV by exchange with itself."]}, "run_times": {"this_property": ["Our DFT code, r²SCAN DFPT permittivity and Born charges with their ground state (10 atoms, 81 k-points, 9×9×9 k-mesh for the density and further k-points of its own for the field's response): 2.2 min on 16 vCPUs (AMD EPYC).", "Our DFT code, RPA@r²SCAN dielectric matrix at one q-point with its ground state (10 atoms, 4 k-points, 1,327 empty bands, 150 eV screening cutoff): 41 s on 16 vCPUs (AMD EPYC).", "Our DFT code, DD-RSH-CAM single point (10 atoms, 4×4×4 k-mesh): 2.2 min on 16 vCPUs (AMD EPYC).", "Our DFT code, DD-RSH-CAM's screened stand-in single point with band energies (10 atoms, 4×4×4 k-mesh, bands at 3 k-points): 2.7 min on 16 vCPUs (AMD EPYC).", "Our DFT code, r²SCAN single point, 2 runs (10 atoms): 7 s (50 k-points) and 13 s (128 k-points) on 4 vCPUs (AMD EPYC).", "Our DFT code, r²SCAN single point with band energies, 2 runs (10 atoms, 81 k-points): 7 s (bands at 60 k-points) and 8 s (bands at 88 k-points) on 16 vCPUs (AMD EPYC).", "Our DFT code, r²SCAN single point with band energies, 5 runs (10 atoms): from 10 s (81 k-points, bands at 7 k-points) to 23 s (81 k-points, bands at 19 k-points) on 4 vCPUs, summing to 69 s.", "Our DFT code, HSE06 single point with band energies (10 atoms, 4×4×4 k-mesh, bands at 3 k-points): 1.7 min on 16 vCPUs (AMD EPYC).", "Our DFT code, r²SCAN DFPT Γ-point phonons, permittivity and Born charges with their ground state (10 atoms, 81 k-points, 9×9×9 k-mesh for the density and further k-points of its own for the field's response): 2.8 min on 16 vCPUs (AMD EPYC).", "pydefect, finite-size charge corrections, 13 runs: 2 to 3 s each on 4 vCPUs (AMD EPYC), summing to 27 s.", "Its runs, timed or not, include those on the perfect crystal, and the semilocal search for the defect's structures."]}}